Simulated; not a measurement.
{"what": "the F 1s, Si 2p and O 1s XPS lines at a defect", "defect": "a dangling bond on Si, backed by three C", "passivant": "F", "place": "0.8 Å into the 4H-SiC from interface 1, the Si face, (0001), of 4H-SiC under SiO₂", "stack": "SiO₂ on the polar faces of 4H-SiC", "series": ["XPS lines: one dangling bond's passivants (at H183, a dangling bond on Si, backed by three C) in a stack of SiO₂ on the polar faces of 4H-SiC, by the passivant", "XPS lines: F on the dangling bonds in a stack of SiO₂ on the polar faces of 4H-SiC"], "model": "The clean cell has 282 atoms and is 11.1 × 11.1 Å in the plane. It repeats 15 Å of 4H-SiC and 11 Å of amorphous SiO₂, with no vacuum. In the plane the 4H-SiC has r²SCAN's lattice constant (a = 3.078 Å). The film is one small, fully bonded network of about 2.2 g/cm³, which stands in for the glass. Interface 1 has 11 Si–O bonds to the film, with one C adatom on three Si. Interface 2 has eight C–Si and three C–O bonds to the film. The cell is one of 48 networks that were annealed by switching bonds under a model of springs, with eight H atoms on chosen sorts of site. The learned potential PET-MAD relaxed the lowest, and r²SCAN chose among eight for a low energy, a clean gap, a small field in the channel and a usual density. The cell was aged until 47 anneals and pushes with PET-MAD proposed nothing that r²SCAN put 0.01 eV lower. r²SCAN then relaxed its atoms and its period. A real interface has many local structures, and this is only one.", "method": "XPS binding energies by ΔSCF in VASP 6.6.1, with plane waves to 420 eV and PAW potentials, in the screened hybrid HSE06, the meta-GGA r²SCAN and the GGA PBEsol, each self-consistent. A binding energy is the total energy with one core electron taken from one atom, less the ground state's, with the atoms held. The valence electrons relax about the hole. The hole is spherical and has no spin, and the other core electrons are frozen, so there are no multiplets, spin–orbit splittings, satellites or widths. The structures were relaxed beforehand in our DFT code's HSE06. The runs have the one k-point (¼, ¼, ¼). The electron leaves the cell, and the hole's periodic images are removed by this study's own solution of Komsa and Pasquarello's model, with the layers' calculated optical permittivities. That leaves a lone hole at its nearest interface, with the thick layer on each side going on for ever, and with any layer of under 8.5 Å between them as it is. No layer has free carriers. The defect has the lowest form that a search found near its site, from starts that were built by rule or proposed by learned potentials. It's named as it was built, and its bonds show what it became. Only a few of the added and near atoms have a hole. Most near ones were picked for a bond to an added atom or for the largest change of their potential in our DFT code, so they aren't typical. Each charge has the spin that a search for lower electronic states found in our DFT code, and keeps it with the hole. Of the charges that stayed at the defect, those given are up to three that HSE06 has lowest as the Fermi level crosses the gap of 4H-SiC, with the one at its top, and the neutral one of a bare O vacancy. None under −4 was tried, and those over +4 only for some impurities and added protons. The defect's own images are removed by that model too, with static permittivities, and its cell is lined up with the clean stack at the far atoms. The PAW files are C, F, H, O and Si_GW. VASP's warning from BRMIX comes once, as a charged cell's run starts from neutral atoms' densities, and is harmless there. Where mixing didn't settle, a run went on by direct minimisation, and any error from FEXCP is that first try's.", "known_errors": "Against measurements, this study's HSE06 values (r²SCAN's at metals) were off on average by 0.32 eV (28.4%) in 55 shifts of atoms at interfaces or defects (with the right sign in 50 of the 51 of 0.3 eV or more), 0.33 eV (12.1%) in 16 shifts between layers (with the right sign in 16 of the 16 of 0.3 eV or more) and 0.42 eV (42% of a typical shift of 1 eV) in 38 lines counted from another element's or from a metal's Fermi level. Our marks are 25% with nine right signs in ten for each of the first two groups, and 0.5 eV for the third. By those, the first misses. Without GeO₂'s values, whose miss led us to change Ge's PAW file, the first group was 0.29 eV (26.6%) off, and the first misses. 49 more measured values have no calculated one. A measured peak's assignment to a bonding is itself often inferred, and some were measured on another shell, as Ga's and Ge's 3d. Of the shifts in the first two groups, Si's 36 were 0.20 eV (10.8%) off; O's 12 were 0.50 eV (32.1%) off. As a test of the frozen core, HSE06's shifts between gas molecules were set against all-electron ΔSCF in PySCF: F 1s was, on average over 9 shifts, 0.05 eV (3%) off, mostly too large; Si 2p was, on average over 5 shifts, 0.26 eV (12%) too large; O 1s was, on average over 15 shifts, 0.02 eV (1%) off. In r²SCAN, a cell of twice the area moved six shifts in three clean stacks by up to 0.04 eV (4% of a shift of 1 eV), and a 4 × 4 mesh of k-points by up to 0.01. A shift between two layers includes this model's interface dipole. Its error can only be judged from the band offsets, which have the functional's own error too. In our DFT code's HSE06 its barrier for holes from 4H-SiC into amorphous SiO₂, at its (0001) face, is 0.64 eV (23%) under the median of 4 laboratories' measurements, which span 1.1 eV. Over this study's defects the size checks average 0.02, 0.03 and 0.07 eV at charges 0, ±1 and ±2 (about 9, 3 and 6% of the initial-state changes), though far-reaching forms have none. At ±3 and ±4, where few have one, the correction for the defect's images averages 0.4 eV (25%). No higher charge has one, so those are the least sure. ", "conventions": "A shift is positive where the binding energy is higher, and counts from a layer's mean line in the clean stack: Si 2p from that of the 4H-SiC and O 1s from that of the amorphous SiO₂. A mean line is that of the layer's regular inner atoms, with their mean initial state and the mean screening of up to three of them. A shift's initial-state part is that of the core's Kohn–Sham level in the ground state, and its final-state part is the rest, which comes from how the hole is screened. Each binding energy is calculated as a difference from the same line in a gas, and put on an absolute scale by the measured F 1s at 694.23 eV in HF (as given in Huang, J. Chem. Theory Comput., 20, 7990, 2024), Si 2p at 107.3 eV in SiH₄ (as given in Ozaki, arXiv:1607.05544, 2016) and O 1s at 539.9 eV in H₂O (as given in Huang, J. Chem. Theory Comput., 20, 7990, 2024). A shift uses no measured value. The valence edge of 4H-SiC is its bulk's, at the layer's middle in the clean stack, in each functional's own bands, and a crystal's includes spin–orbit coupling. Its distance from this cell's last filled level is our DFT code's, with r²SCAN's for PBEsol. A measurement from the Fermi level is higher by that level's height over the edge. An IAO charge is an atom's charge in our DFT code's intrinsic atomic orbitals, in HSE06, without the hole. Atoms keep their numbers in the clean stack. A depth counts from the plane that divides two layers, which an interface's own atoms can lie on either side of. Interface 1 is the Si face, (0001), of 4H-SiC under SiO₂. Interface 2 is the C face, (000-1), of 4H-SiC under SiO₂. Added atoms follow the last. A change is an atom's binding energy with the defect, less its own in the clean stack. Places in Å count from the defect's centre, with z across the layers.", "mean_lines_of_the_clean_stack": [{"line": "Si 2p", "layer": "4H-SiC", "inner_atoms": 60, "of_which_a_hole_counts_in_the_mean": 1, "shift_eV": "the zero", "Si 2p binding energy from the valence edge of 4H-SiC, eV": {"HSE06": 99.22, "r²SCAN": 99.57, "PBEsol": 99.78}, "standard_deviation_of_their_initial_state_shifts_in_PBEsol_eV": 0.14, "slope_of_the_layer's_initial_state_shifts_along_z_in_PBEsol_eV_per_nm": -0.16, "part of the line that is screening by the other layers, in the continuum model, eV": 0.04}, {"line": "Si 2p", "layer": "amorphous SiO₂", "inner_atoms": 13, "of_which_a_hole_counts_in_the_mean": 3, "shift_eV": {"HSE06": 2.51, "r²SCAN": 2.57, "PBEsol": 2.38}, "Si 2p binding energy from the valence edge of 4H-SiC, eV": {"HSE06": 101.73, "r²SCAN": 102.15, "PBEsol": 102.16}, "standard_deviation_of_their_initial_state_shifts_in_PBEsol_eV": 0.21, "slope_of_the_layer's_initial_state_shifts_along_z_in_PBEsol_eV_per_nm": 0.25, "part of the line that is screening by the other layers, in the continuum model, eV": -0.19}, {"line": "O 1s", "layer": "amorphous SiO₂", "inner_atoms": 29, "of_which_a_hole_counts_in_the_mean": 3, "shift_eV": "the zero", "O 1s binding energy from the valence edge of 4H-SiC, eV": {"HSE06": 530.75, "r²SCAN": 531.24, "PBEsol": 531.48}, "standard_deviation_of_their_initial_state_shifts_in_PBEsol_eV": 0.14, "slope_of_the_layer's_initial_state_shifts_along_z_in_PBEsol_eV_per_nm": 0.25, "part of the line that is screening by the other layers, in the continuum model, eV": -0.17}], "the_same_atoms_in_the_clean_stack": [{"atom": "Si171", "place": "0.8 Å into the 4H-SiC from interface 1", "bonds_angstrom": {"H183": 1.458, "C156": 1.883, "C153": 1.886, "C155": 1.902}, "iao_charge": 0.9, "Si 2p shift, eV": {"HSE06": -0.26, "r²SCAN": -0.24, "PBEsol": -0.25}, "parts_of_PBEsol's_shift_eV": {"initial_state": -0.48, "final_state": 0.23}}, {"atom": "O264", "place": "2.4 Å into the amorphous SiO₂ from interface 1", "bonds_angstrom": {"Si211": 1.615, "Si220": 1.624}, "bond_angles_degrees": [159], "iao_charge": -0.92, "O 1s shift, eV": {"HSE06": -0.14, "r²SCAN": -0.14, "PBEsol": -0.15}, "parts_of_PBEsol's_shift_eV": {"initial_state": 0.11, "final_state": -0.26}}], "with_the_defect": [{"charge": "0", "net_spin_moment_mu_B": 0, "Fermi levels at which our DFT code's HSE06 has it lowest of the charges that stayed at the defect, in eV over the valence edge of 4H-SiC where that layer comes nearest, in a gap of 3.13 eV": [0.0, 3.13], "place": "0.1 Å into the 4H-SiC from interface 1", "new_bonds_angstrom": {"Si171–F283": 1.59}, "atoms_with_a_hole": [{"atom": "F283", "which": "added", "place": "0.7 Å into the amorphous SiO₂ from interface 1", "bonds_angstrom": {"Si171": 1.59}, "iao_charge": -0.52, "F 1s binding energy from the valence edge of 4H-SiC, eV": {"HSE06": 684.0, "r²SCAN": 684.56, "PBEsol": 684.68}}, {"atom": "Si171", "which": "bonded to the added F", "place": "0.8 Å into the 4H-SiC from interface 1", "bonds_angstrom": {"F283": 1.59, "C156": 1.863, "C153": 1.865, "C155": 1.886}, "iao_charge": 1.34, "Si 2p shift, eV": {"HSE06": 0.77, "r²SCAN": 0.78, "PBEsol": 0.69}, "parts_of_PBEsol's_shift_eV": {"initial_state": 0.31, "final_state": 0.38}, "change_eV": {"HSE06": 1.03, "r²SCAN": 1.02, "PBEsol": 0.94}, "parts_of_PBEsol's_change_eV": {"initial_state": 0.79, "final_state": 0.15}}, {"atom": "O264", "which": "2.9 Å from the defect's centre", "place": "2.5 Å into the amorphous SiO₂ from interface 1", "bonds_angstrom": {"Si211": 1.607, "Si220": 1.617}, "bond_angles_degrees": [165], "iao_charge": -0.91, "O 1s shift, eV": {"HSE06": -0.33, "r²SCAN": -0.31, "PBEsol": -0.32}, "parts_of_PBEsol's_shift_eV": {"initial_state": -0.16, "final_state": -0.16}, "change_eV": {"HSE06": -0.18, "r²SCAN": -0.17, "PBEsol": -0.17}, "parts_of_PBEsol's_change_eV": {"initial_state": -0.27, "final_state": 0.1}}], "near_atoms_angstrom": {"Si171": [0.15, -0.06, -0.78], "F283": [-0.15, 0.06, 0.78], "C153": [-1.54, -0.61, -1.35], "C156": [0.62, 1.65, -1.33], "C155": [1.52, -1.27, -1.25], "O241": [2.08, 1.77, 1.03], "O264": [1.33, -0.43, 2.59], "O226": [0.75, -2.64, 1.05], "Si179": [-2.76, 0.68, -0.78], "O277": [-2.84, 0.8, 0.84], "Si172": [-0.64, 2.91, -0.74], "Si174": [2.31, 2.07, -0.58], "Si168": [0.99, -2.94, -0.57], "O225": [-0.58, 3.08, 0.9], "Si220": [1.85, 1.09, 2.51], "Si211": [1.19, -2.03, 2.5], "Si138": [-1.52, -0.58, -3.24], "Si141": [0.64, 1.66, -3.21], "Si140": [1.51, -1.29, -3.17]}, "PBEsol's initial-state changes of the near atoms' lines, with no hole, eV": {"Si171 2p": 0.79, "C153 1s": -0.02, "C156 1s": 0.03, "C155 1s": 0.09, "O241 1s": -0.07, "O264 1s": -0.27, "O226 1s": -0.06, "Si179 2p": 0.01, "O277 1s": -0.09, "Si172 2p": 0.03, "Si174 2p": 0.03, "Si168 2p": 0.03, "O225 1s": -0.03, "Si220 2p": -0.09, "Si211 2p": -0.09, "Si138 2p": 0.02, "Si141 2p": 0.06, "Si140 2p": 0.08}}], "agreement_of_the_functionals_on_the_changes": {"margin": 0.1, "all methods": {"on_each_atom's_sign": {"agree": 2, "disagree": 0}, "on_each_pair's_order": {"agree": 1, "disagree": 0}}, "r²SCAN against HSE06": {"on_each_atom's_sign": {"agree": 2, "disagree": 0}, "on_each_pair's_order": {"agree": 1, "disagree": 0}, "mean_difference": 0.0, "mean_absolute_difference_as_percent_of_the_mean_size": 1.7, "mean_absolute_difference_in_changes_between_atoms_as_percent_of_their_mean_size": 1.7}, "PBEsol against HSE06": {"on_each_atom's_sign": {"agree": 2, "disagree": 0}, "on_each_pair's_order": {"agree": 1, "disagree": 0}, "mean_difference": -0.04, "mean_absolute_difference_as_percent_of_the_mean_size": 8.3, "mean_absolute_difference_in_changes_between_atoms_as_percent_of_their_mean_size": 8.3}}, "median minutes for one hole on 32 CPUs, with each functional starting from the last one's orbitals": {"PBEsol": 3.1, "r²SCAN": 4.0, "HSE06": 18.4}, "run_times": ["single points of the ground state in VASP, in PBEsol, then r²SCAN, then HSE06, 2 runs (282 atoms): 1,246 to 2,239 s each on 32 vCPUs (AMD EPYC, Intel Xeon).", "single points with a core hole in VASP, in PBEsol, then r²SCAN, then HSE06, 12 runs (282 atoms): 1,080 to 1,932 s each on 32 vCPUs (AMD EPYC, Intel Xeon)."]}